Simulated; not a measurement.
{"conductor": "Mo (bcc)", "boundary": "Σ9 (114)[1-10] symmetric tilt boundary", "disorientation_deg": 38.9, "guest": "W", "series": ["The resistance that guests add to the Σ9 (114)[1-10] symmetric tilt boundary of Mo (bcc)", "The resistance that W adds to conductors' grain boundaries"], "method": "Landauer transmission at zero bias between two semi-infinite perfect crystals, from plane-wave PAW DFT in our DFT code, in r²SCAN, PBEsol and LAK (the meta-GGA of Lebeda, Aschebrock and Kümmel), all on one structure. The junction's potential comes from a slab of 66 atoms, with about 15 Å or more of each crystal, k-points that span 38 Å or more, a Gaussian smearing of 0.1 eV and no search for lower electronic states. Each crystal's potential comes from a bulk run of its own. The plane waves fade out smoothly around 450 eV in r²SCAN, 330 eV in PBEsol and 570 eV in LAK. The conductance per area, G, is averaged over the electrons' energies at 300 K, with the atoms at rest, and is summed over 1,321 inequivalent k-points in r²SCAN, which the program refined. With G₁ and G₂ the perfect crystals' ballistic conductances, the specific resistance is 1/G − (1/G₁ + 1/G₂)/2, a formula that takes the arriving electrons' directions to be randomised. 1 fΩ m² is 10⁻¹⁵ Ω m². Those sizes and methods are of the cell with 4.75 guests per nm². The clean boundary has the same cutoffs, in its own repeat.", "structure_found_by": "The clean boundary is flat, ordered and at 0 K. 4,079 trials on interatomic potentials, ranked by the learned potential PET-MAD, proposed its forms. r²SCAN relaxed the best in a periodic bicrystal, whose boundaries are about 14 Å apart, and this is the lowest that ended soundly, or the simplest that ties with it. It was then set between two perfect crystals at r²SCAN's lattice, which were held at the offset of that bicrystal's grains, and r²SCAN relaxed the 20 Å between them again, in a slab with about 7 Å or more of each. At 1.19 guests per nm², a learned potential proposed the guest's sites, r²SCAN relaxed 10 of them, and the lowest sound one was taken. Each denser cell starts from that site in a smaller repeat, with no new search, so it needn't be the lowest form at its coverage, and whether it would form wasn't calculated. Every cell was relaxed as a bicrystal with guests at one of its two boundaries, whose grains could part and slide, and then between perfect crystals as the clean one was. The guests are an ordered array, and not a random one. The dilute guest had no moment over 0.1 μB, so no cell has spin.", "tests": "On 15 ordered grain boundaries in 11 conductors, 25 Å of each crystal in the slab changed the resistance by at most 0.5%. Relaxing a region about 10 Å thicker around each of those boundaries changed its resistance by at most 2%. As a second code, SIESTA with TBtrans repeated 200 of our smaller ordered boundaries in PBEsol, on the same structures and by the same formula. Of those, 95 had a guest, and 183 were drawn at random. It gave no result on 2 more. Our DFT code's whole resistance differed from SIESTA's by a median 1.3%, and by at most 20%. In seven null tests, in which the guest was the host's own atom in a shaken supercell, the resistance came within 1.5% of the clean boundary's, and our margin for a real change is twice that. Without the refined run, what the guests add in the main method moved by a median 0.2% of the clean boundary's resistance, and by at most 3%, in 51 cells of 19 cases. A null test at copper's coherent twin was then 3.6% off, so without that run the margin is 7% at a boundary that reflects under a tenth.", "lab_check": "We found no usable measurement of what a known amount of an impurity adds to a boundary's resistance. On elemental metals' clean boundaries this method missed its lab check, as in earlier studies, since real polycrystals resisted up to several times as much.", "the_dilute_site": {"about": "In r²SCAN, PBEsol and RPBE, on r²SCAN's structures, scaled to each method's lattice, at a fixed length and at 0 K. A negative energy favours the boundary over the guest's lowest site in the bulk. In 20 tests, twice the area moved such an energy by about 0.04 eV on average (3 to 6% of the mean size), and by 0.2 eV at most. The lab check above isn't of these energies.", "sort": "in place of Mo", "distance_from_the_boundary's_plane_A": 2.86, "segregation_energy_eV": {"r²SCAN": 0.01, "PBEsol": 0.01, "RPBE": 0.01}}, "by_coverage": [{"guests_per_nm2": 1.19, "guests'_spacing_along_their_rows_and_between_those_A": [8.9, 9.4], "doubts": ["Some of these results are doubtful; see the notes after them."], "results": {"r²SCAN": {"specific_resistance_fOhm_m2": 0.893, "conductance_per_fOhm_m2": 0.5858, "perfect_crystal's_ballistic_conductance_per_fOhm_m2": 1.23, "percent_of_channels_reflected": 52.3, "program's_estimate_of_the_k_sum's_error_in_the_conductance_percent": 0.8}, "PBEsol": {"specific_resistance_fOhm_m2": 0.842, "conductance_per_fOhm_m2": 0.6136, "perfect_crystal's_ballistic_conductance_per_fOhm_m2": 1.27, "percent_of_channels_reflected": 51.7, "program's_estimate_of_the_k_sum's_error_in_the_conductance_percent": 0.7}, "LAK": {"specific_resistance_fOhm_m2": 0.959, "conductance_per_fOhm_m2": 0.5544, "perfect_crystal's_ballistic_conductance_per_fOhm_m2": 1.18, "percent_of_channels_reflected": 53.2, "program's_estimate_of_the_k_sum's_error_in_the_conductance_percent": 0.8}}, "clean_boundary's_specific_resistance_fOhm_m2": {"r²SCAN": 0.891, "PBEsol": 0.839, "LAK": 0.959}, "added_resistance_fOhm_m2": {"r²SCAN": 0.002, "PBEsol": 0.003, "LAK": 0.001}, "added_as_percent_of_the_clean": {"r²SCAN": 0, "PBEsol": 0, "LAK": 0}, "agreement": "The change is within our margin of 3% in every method.", "in_r²SCAN": {"guest's_neighbours_within_1.25_times_its_shortest_bonds_A": {"Mo": [2.69, 2.69, 2.7, 2.72, 2.73, 2.73, 2.79, 2.96, 2.96, 3.11, 3.11, 3.13, 3.16, 3.16]}, "widening_over_the_clean_boundary_A": 0.0, "grains'_slide_from_the_start_A": 0.02, "largest_change_in_a_distance_under_3.5_A_from_the_start_A": 0.03, "guest's_Bader_charge_e": -0.12}, "notes_on_the_results": {"doubts": ["In r²SCAN and PBEsol and LAK this cell or the clean one lacks the second, refined self-consistent run, so their difference is less sure."]}}, {"guests_per_nm2": 2.37, "guests'_spacing_along_their_rows_and_between_those_A": [5.2, 8.1], "doubts": ["Some of these results are doubtful; see the notes after them."], "results": {"r²SCAN": {"specific_resistance_fOhm_m2": 0.907, "conductance_per_fOhm_m2": 0.5809, "perfect_crystal's_ballistic_conductance_per_fOhm_m2": 1.23, "percent_of_channels_reflected": 52.7, "program's_estimate_of_the_k_sum's_error_in_the_conductance_percent": 0.8}, "PBEsol": {"specific_resistance_fOhm_m2": 0.857, "conductance_per_fOhm_m2": 0.6075, "perfect_crystal's_ballistic_conductance_per_fOhm_m2": 1.27, "percent_of_channels_reflected": 52.1, "program's_estimate_of_the_k_sum's_error_in_the_conductance_percent": 0.8}, "LAK": {"specific_resistance_fOhm_m2": 0.976, "conductance_per_fOhm_m2": 0.5493, "perfect_crystal's_ballistic_conductance_per_fOhm_m2": 1.18, "percent_of_channels_reflected": 53.6, "program's_estimate_of_the_k_sum's_error_in_the_conductance_percent": 0.8}}, "clean_boundary's_specific_resistance_fOhm_m2": {"r²SCAN": 0.891, "PBEsol": 0.839, "LAK": 0.959}, "added_resistance_fOhm_m2": {"r²SCAN": 0.017, "PBEsol": 0.018, "LAK": 0.017}, "added_as_percent_of_the_clean": {"r²SCAN": 2, "PBEsol": 2, "LAK": 2}, "agreement": "The change is within our margin of 3% in every method.", "in_r²SCAN": {"guest's_neighbours_within_1.25_times_its_shortest_bonds_A": {"Mo": [2.69, 2.69, 2.7, 2.72, 2.73, 2.73, 2.8, 2.95, 2.97, 3.11, 3.11, 3.13, 3.16, 3.16]}, "widening_over_the_clean_boundary_A": 0.01, "grains'_slide_from_the_start_A": 0.02, "largest_change_in_a_distance_under_3.5_A_from_the_start_A": 0.05, "guest's_Bader_charge_e": -0.13}, "notes_on_the_results": {"doubts": ["In r²SCAN and PBEsol and LAK this cell or the clean one lacks the second, refined self-consistent run, so their difference is less sure."]}}, {"guests_per_nm2": 4.75, "guests'_spacing_along_their_rows_and_between_those_A": [4.5, 4.7], "doubts": ["Some of these results are doubtful; see the notes after them."], "results": {"r²SCAN": {"specific_resistance_fOhm_m2": 0.918, "conductance_per_fOhm_m2": 0.5777, "perfect_crystal's_ballistic_conductance_per_fOhm_m2": 1.23, "percent_of_channels_reflected": 53.0, "program's_estimate_of_the_k_sum's_error_in_the_conductance_percent": 0.8}, "PBEsol": {"specific_resistance_fOhm_m2": 0.866, "conductance_per_fOhm_m2": 0.6042, "perfect_crystal's_ballistic_conductance_per_fOhm_m2": 1.27, "percent_of_channels_reflected": 52.3, "program's_estimate_of_the_k_sum's_error_in_the_conductance_percent": 0.8}, "LAK": {"specific_resistance_fOhm_m2": 0.991, "conductance_per_fOhm_m2": 0.5452, "perfect_crystal's_ballistic_conductance_per_fOhm_m2": 1.19, "percent_of_channels_reflected": 54.0, "program's_estimate_of_the_k_sum's_error_in_the_conductance_percent": 0.7}}, "clean_boundary's_specific_resistance_fOhm_m2": {"r²SCAN": 0.891, "PBEsol": 0.839, "LAK": 0.959}, "added_resistance_fOhm_m2": {"r²SCAN": 0.027, "PBEsol": 0.027, "LAK": 0.032}, "added_as_percent_of_the_clean": {"r²SCAN": 3, "PBEsol": 3, "LAK": 3}, "agreement": "All 3 methods with a value have it raise the resistance, by 3%.", "in_r²SCAN": {"guest's_neighbours_within_1.25_times_its_shortest_bonds_A": {"Mo": [2.69, 2.69, 2.7, 2.72, 2.73, 2.73, 2.8, 2.95, 2.98, 3.11, 3.11, 3.14, 3.16, 3.16]}, "widening_over_the_clean_boundary_A": 0.02, "grains'_slide_from_the_start_A": 0.02, "largest_change_in_a_distance_under_3.5_A_from_the_start_A": 0.04, "guest's_Bader_charge_e": -0.13}, "notes_on_the_results": {"doubts": ["In r²SCAN and PBEsol and LAK this cell or the clean one lacks the second, refined self-consistent run, so their difference is less sure."]}}], "the_boundary": {"about": "In r²SCAN, for the clean boundary in the periodic bicrystal. A bond joins atoms within 3.8 Å. An atom is disturbed if its neighbours lie, as a root mean square, over a tenth of the shortest bond from their places in either grain.", "lattice_constants_A": [3.151, 3.151, 3.151], "energy_J_m2": 2.092, "excess_volume_A3_per_A2": 0.28, "repeat's_area_A2": 21.1, "the_boundary's_plane_is": "no mirror or glide plane", "disturbed_atoms_per_nm2": 28.5, "net_bonds_missing_per_nm2": 14.2, "shortest_distances_A": {"bicrystal": {"Mo–Mo": 2.55}, "bulk": {"Mo–Mo": 2.73}}}, "structure_at_4.75_guests_per_nm2": {"guest's_place_among_the_atoms_between_counted_from_0": 16, "repeat_in_the_plane_A": [[4.4559, 0.0, 0.0], [-2.2279, 4.7262, 0.0]], "lower_crystal": {"fills_the_heights_below_A": 3.951, "vectors_A": [[-4.4559, 0.0, 0.0], [-2.2279, -4.7262, 0.0], [2.2279, 2.1005, 0.7426]], "atoms_A": [["Mo", -1.116, 3.728, 6.55]]}, "atoms_between_A": [["Mo", 3.34, 2.149, 4.321], ["Mo", 1.112, 4.247, 5.057], ["Mo", 1.112, 1.624, 5.803], ["Mo", -1.116, 3.722, 6.537], ["Mo", 3.34, 1.09, 7.306], ["Mo", 1.112, 3.197, 8.027], ["Mo", 1.112, 0.576, 8.771], ["Mo", -1.116, 2.694, 9.5], ["Mo", 3.34, 0.036, 10.276], ["Mo", 1.112, 2.16, 10.998], ["Mo", -1.116, 4.19, 11.694], ["Mo", 3.34, 1.638, 12.379], ["Mo", 1.112, 1.009, 13.723], ["Mo", 1.112, 3.638, 14.004], ["Mo", 3.34, 1.524, 15.103], ["Mo", -1.116, 4.102, 15.744], ["W", 1.112, 2.069, 16.504], ["Mo", 1.112, 4.676, 17.219], ["Mo", -1.117, 2.594, 17.995], ["Mo", 1.111, 0.477, 18.706], ["Mo", 1.111, 3.106, 19.464], ["Mo", 3.339, 0.999, 20.198], ["Mo", -1.117, 3.631, 20.954], ["Mo", 1.111, 1.532, 21.686], ["Mo", 1.111, 4.158, 22.436], ["Mo", 3.339, 2.062, 23.175]], "upper_crystal": {"fills_the_heights_above_A": 23.542, "vectors_A": [[4.4559, 0.0, 0.0], [2.2279, 4.7262, 0.0], [-2.2279, -2.1005, 0.7426]], "atoms_A": [["Mo", 3.339, 1.017, 20.2]]}}, "notes_on_the_results": {"doubts": ["In r²SCAN the guest hardly binds to this boundary, if at all, so it wouldn't gather there. Its site lies 2.9 Å from the plane, inside a grain."]}, "run_times": ["r²SCAN relaxation between two leads, in our DFT code, 2 runs (44 atoms): 60 to 196 s each on 16 vCPUs (AMD EPYC, Intel Xeon).", "r²SCAN relaxation of a bicrystal and its third vector, in our DFT code (144 atoms): 232 s on 32 vCPUs (AMD EPYC).", "r²SCAN relaxation of a bicrystal and its third vector, in our DFT code (144 atoms): 19 s on one H200.", "r²SCAN relaxation between two leads, in our DFT code (176 atoms): 508 s on 32 vCPUs (Intel Xeon).", "r²SCAN transmission in our DFT code (264 atoms): 9,073 s on 32 vCPUs (Intel Xeon).", "PBEsol transmission in our DFT code (264 atoms): 6,608 s on 32 vCPUs (AMD EPYC).", "LAK transmission in our DFT code, in which at least one calculation stopped for want of memory (264 atoms): 1,359 s on 32 vCPUs (Intel Xeon).", "LAK transmission in our DFT code, 2 runs (132 to 264 atoms): 191 to 655 s each on one H100.", "r²SCAN transmission in our DFT code, 2 runs (66 atoms): 941 to 1,257 s each on 16 vCPUs (AMD EPYC, Intel Xeon).", "PBEsol transmission in our DFT code, 2 runs (66 atoms): 948 to 1,066 s each on 16 vCPUs (AMD EPYC, Intel Xeon 6975P-C).", "LAK transmission in our DFT code, 2 runs (66 atoms): 818 to 2,880 s each on 16 vCPUs (AMD EPYC, AMD EPYC 9755).", "r²SCAN relaxation of a bicrystal and its third vector, in our DFT code, 4 runs (36 to 72 atoms): 40 to 174 s each on 16 vCPUs (AMD EPYC, Intel Xeon, Intel Xeon 6975P-C).", "r²SCAN relaxation between two leads, in our DFT code (88 atoms): 17 s on one H100.", "r²SCAN transmission in our DFT code (132 atoms): 152 s on one H100.", "PBEsol transmission in our DFT code (132 atoms): 150 s on one H100."]}